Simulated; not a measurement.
{"material": "amorphous Hf₆₂Al₂₂Si₈Zr₈ oxide", "nominal_atomic_percent": {"Al": 7.61, "Hf": 21.45, "O": 65.4, "Si": 2.77, "Zr": 2.77}, "how_its_cells_were_made": "The learned potential PET-MAD-S 1.6 cooled 6 melts of about 101 atoms (starting temperature 4000 to 4400 K) at 89 to 97 K/ps, with its pressure corrected to DFT's, to 45% of their starting temperature, and then to 300 K in a few ps. VASP, in r²SCAN+rVV10 without spin, then relaxed each glass's atoms and volume at 0 K. Springs kept the hot anions from pairing. So fast a quench leaves more disorder than a real glass has, and the composition may really crystallise or unmix.", "cell": "Number 4 of 6. One cell's values scatter about the glass's.", "atoms_in_the_cell": {"Al": 8, "Hf": 21, "O": 66, "Si": 3, "Zr": 3}, "structure": {"method": "A learned potential's quench, last relaxed in r²SCAN+rVV10 by our DFT code.", "cubic_cell_side_angstrom": 10.691, "positions_angstrom": {"Al": [[2.86, 7.68, 2.84], [5.66, 1.4, 2.13], [5.66, 1.71, 8.3], [3.61, 3.89, 2.81], [0.8, 9.18, 1.55], [2.07, 1.95, 4.92], [2.39, 9.73, 4.49], [5.78, 5.8, 2.55]], "Hf": [[5.72, 9.07, 2.81], [8.24, 10.03, 8.67], [0.54, 6.91, 5.47], [8.47, 2.63, 9.12], [7.72, 7.24, 10.43], [2.7, 5.2, 8.3], [8.87, 7.41, 2.83], [4.01, 6.76, 0.03], [8.26, 10.38, 1.42], [9.64, 9.82, 5.07], [9.59, 5.75, 8.03], [0.09, 0.5, 10.21], [6.17, 5.22, 7.68], [0.74, 6.58, 0.08], [2.68, 1.47, 7.78], [8.34, 5.2, 5.02], [5.18, 0.1, 5.36], [6.97, 8.16, 6.47], [6.0, 4.11, 0.21], [5.02, 3.34, 5.2], [1.29, 3.54, 10.47]], "O": [[8.46, 9.14, 10.51], [7.87, 6.36, 6.72], [5.51, 9.65, 7.13], [3.75, 8.53, 4.59], [9.12, 1.03, 4.85], [6.53, 1.64, 5.07], [2.23, 6.32, 6.61], [3.05, 9.34, 7.61], [6.0, 6.42, 0.55], [8.99, 9.54, 3.22], [2.39, 7.27, 1.2], [10.63, 7.68, 1.8], [7.47, 5.69, 9.14], [2.2, 7.15, 9.2], [10.21, 2.62, 2.08], [4.65, 5.19, 3.99], [2.47, 5.18, 10.47], [1.38, 2.0, 6.48], [2.07, 3.45, 2.02], [0.66, 4.96, 8.75], [8.68, 0.81, 10.31], [4.94, 2.7, 3.22], [1.7, 0.31, 8.94], [7.08, 6.48, 3.79], [0.98, 9.08, 10.47], [6.44, 9.26, 4.71], [7.51, 1.37, 2.66], [7.24, 8.28, 8.49], [4.61, 5.53, 9.15], [4.86, 0.14, 3.35], [7.34, 8.39, 1.84], [4.68, 1.85, 6.75], [0.01, 4.81, 0.68], [9.75, 6.97, 9.67], [4.6, 8.51, 9.66], [2.09, 6.64, 4.06], [10.17, 10.1, 8.48], [2.67, 3.14, 8.84], [9.59, 5.53, 3.42], [4.51, 0.48, 8.9], [4.39, 4.92, 1.51], [6.85, 4.43, 2.08], [0.05, 7.56, 7.31], [5.41, 2.34, 0.64], [6.62, 4.31, 5.88], [1.34, 1.26, 3.5], [0.9, 9.24, 5.3], [9.39, 7.7, 4.87], [4.6, 7.46, 2.35], [1.47, 1.58, 0.67], [6.13, 3.34, 8.8], [10.18, 5.33, 6.0], [7.3, 1.11, 8.2], [4.17, 4.63, 6.72], [8.56, 6.19, 1.21], [3.11, 0.45, 5.29], [8.34, 3.41, 4.06], [2.08, 9.31, 2.78], [5.33, 6.94, 6.66], [8.04, 3.57, 0.08], [10.39, 10.55, 1.42], [2.98, 3.38, 4.55], [8.75, 3.93, 7.72], [6.16, 10.48, 1.34], [10.49, 2.44, 9.51], [8.38, 9.64, 6.6]], "Si": [[4.44, 9.56, 8.44], [7.93, 1.85, 4.18], [1.05, 2.14, 2.19]], "Zr": [[3.81, 6.44, 5.42], [8.95, 4.24, 1.9], [1.25, 8.86, 8.44]]}}, "density": {"method": "The volume that VASP's r²SCAN+rVV10 gave after the learned potential's quench.", "known_error": "It was 4% from the measured density (root mean square) in 45 oxide glasses and dense films.", "g_per_cm3": 7.31}, "thermal_conductivity": {"method": "Calculated by the harmonic theory of Allen and Feldman, in r²SCAN+rVV10 without spin, by our plane-wave PAW DFT code. That relaxed the cell's atoms again at its volume, to 0.003 eV/Å, and found its force constants by perturbation theory, at 500 eV and Γ. They were interpolated to 4×4×4 wavevectors, with the long-ranged forces of the Born charges. A mode's diffusivity sums its couplings to the others by the heat flux, and we gave that sum's delta function a Gaussian's standard deviation of 1.2 meV, which is four spacings of the lower half of the modes. The modes have Bose–Einstein statistics, and the structure is frozen at every temperature. Anharmonicity, the long free paths of sound waves, any electrons' heat and a film's interfaces are left out.", "known_error": "It usually reads low, and it failed its check on films. For about 55 bulk oxide glasses at room temperature, it gave a median 0.8 of the measured value, and 0.65 to 1.1 for eight in ten. About a quarter of those were measured as diffusivities, which we multiplied by our own heat capacities. For 19 oxide and nitride films the median was 0.8 too, but that range was 0.5 to 1.6, and it predicted the changes between one laboratory's films no better than assuming none. In–Zn and In–Ga–Zn oxides read 0.45 to 0.75, and no oxide of Hf or Zr could be checked. Other temperatures are nearly unchecked, and the cold values can be much lower still, as Si₃N₄'s was at 100 K.", "at_300_k_w_per_m_k": 0.765, "along_x_y_and_z_at_300_k_w_per_m_k": [0.751, 0.78, 0.765], "by_temperature_w_per_m_k": {"100 K": 0.346, "150 K": 0.495, "200 K": 0.612, "250 K": 0.7, "300 K": 0.765, "400 K": 0.848, "500 K": 0.895, "600 K": 0.924}}, "dielectric_response": {"method": "Perturbation theory in r²SCAN+rVV10 by our DFT code, on a shifted 2×2×2 mesh, with the ions' part from the harmonic modes at Γ. One soft mode can dominate that part in a cell.", "known_error": "These weren't themselves checked against measurements. In 356 oxide cells both constants were a median 2% above those of a method in VASP, whose static constant erred by about 25% against measured oxides. That one was 1.6 to 1.8 times too high for five of nine films with much La or Zr, and only 0.4 to 0.6 of the four highest measured constants, those of Nb₂O₅, SrTa₂O₆, LaLuO₃ and a bismuth borate.", "electronic_dielectric_constant": 3.87, "static_dielectric_constant": 14.8, "mean_born_charges_e": {"Al": 3.0, "Hf": 4.76, "O": -2.27, "Si": 3.58, "Zr": 4.98}}, "run_times": ["r²SCAN+rVV10 relaxation, perturbation theory with a field and Allen–Feldman sums in our DFT code (101 atoms): 738 s on 16 vCPUs (AMD EPYC)."]}